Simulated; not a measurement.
{"formula": "LuFe2O4", "space_group": "Pm", "property": "phonon spectrum", "method": {"name": "harmonic phonons by finite displacements in r²SCAN+U", "program": "Our DFT code for the forces and phonopy 4.13 for the interpolation, with our own scripts for the force constants and sums", "known_error": "In our tests of r²SCAN, 11 of 136 crystals with a measured structure had an imaginary mode, and in 7 crystals whose lowest mode was at 20i to 73i cm⁻¹, VASP's lay within 9 cm⁻¹ of it."}, "notes": ["The force constants are from frozen waves at 12 distinct wavevectors, on a superlattice that is at least 11 Å across.", "Its magnetic state has less symmetry than its space group, as has any distortion that comes with it, which can split modes, and where it makes two kinds of one named point, the softer is listed.", "The LO–TO splitting is from Born charges and ε∞ found by perturbation theory in our DFT code with PBEsol+U, on the crystal as relaxed in PBEsol+U, with a U of 3.5 eV on Fe, so the longitudinal modes and the highest frequency are less sure than the rest.", "The zone's boundary is listed only where a wave doubles the cell.", "The dispersion's lines are in the reciprocal axes of the conventional cell, and run from Γ up to the wave that doubles the primitive cell. A point with * is interpolated, which is least sure for the lowest branches, and can make a real mode imaginary. At ζ = 0 the longitudinal modes have their shift for that direction. The moments make some equivalent directions unlike. Each line is only one of those, and its indices don't say which.", "A negative frequency is an imaginary one.", "Wavevectors q are in the reciprocal axes of the conventional cell.", "The remaining notes are on the crystal's structure and ground state.", "In our tests on oxides, the gap in r²SCAN with a U missed measured ones by 0.5 eV on average, and was about as often too wide as too narrow.", "r²SCAN+U can choose the wrong magnetic order, or give one to a crystal that really has none."], "caution": "Some of these results are doubtful; see the notes after them.", "values": {"has_imaginary_modes": true, "most_imaginary_frequency_cm-1": -31, "most_imaginary_at": "q = (1/2, 1/2, 0)", "highest_frequency_cm-1": 722, "optical_frequencies_at_gamma_cm-1": [89, 93, 105, 115, 123, 129, 131, 153, 153, 156, 192, 194, 241, 244, 254, 271, 279, 286, 310, 333, 337, 344, 350, 352, 363, 377, 387, 415, 420, 423, 437, 467, 478, 497, 517, 566, 596, 602, 713], "frequencies_at_zone_boundary_cm-1": {"q = (1/2, 1/2, 0)": [-31, 80, 97, 100, 118, 119, 138, 142, 180, 181, 192, 196, 222, 223, 247, 257, 265, 266, 274, 289, 309, 316, 339, 345, 375, 385, 401, 412, 413, 416, 433, 434, 443, 452, 465, 472, 506, 515, 560, 569, 618, 625], "q = (1/2, 1/2, 1/2)": [-26, 83, 90, 91, 119, 120, 136, 140, 180, 182, 199, 203, 216, 219, 245, 256, 262, 267, 273, 289, 314, 325, 348, 359, 370, 381, 403, 408, 409, 420, 423, 425, 436, 440, 465, 474, 512, 519, 564, 571, 620, 626], "q = (0, 0, 1/2)": [56, 65, 67, 68, 103, 109, 115, 123, 125, 134, 144, 153, 158, 172, 196, 242, 245, 257, 271, 283, 289, 315, 329, 337, 340, 351, 356, 367, 369, 399, 418, 421, 426, 447, 479, 496, 507, 555, 569, 603, 701, 722], "q = (1/2, 0, 0)": [77, 81, 82, 85, 94, 118, 124, 129, 133, 138, 143, 157, 160, 180, 205, 217, 231, 268, 276, 291, 303, 332, 346, 354, 361, 365, 367, 399, 400, 411, 412, 420, 434, 438, 474, 486, 519, 528, 549, 564, 639, 685], "q = (1/2, 0, 1/2)": [78, 81, 82, 84, 92, 114, 117, 119, 138, 140, 157, 159, 172, 186, 206, 217, 231, 260, 278, 287, 299, 322, 343, 352, 359, 363, 378, 399, 402, 407, 412, 415, 424, 446, 466, 476, 522, 527, 555, 595, 642, 678], "q = (0, 1/2, 1/2)": [88, 91, 111, 117, 124, 128, 134, 140, 175, 176, 185, 186, 223, 224, 228, 231, 284, 288, 299, 304, 312, 319, 343, 349, 350, 352, 389, 393, 402, 413, 428, 430, 455, 460, 470, 473, 537, 542, 562, 570, 627, 634], "q = (0, 1/2, 0)": [98, 100, 115, 119, 120, 124, 130, 143, 176, 178, 186, 186, 220, 222, 226, 229, 279, 280, 298, 305, 309, 317, 333, 340, 350, 350, 392, 399, 401, 407, 445, 448, 462, 462, 486, 487, 517, 525, 564, 570, 624, 631]}, "dispersion_cm-1": {"(ζ, 0, 0)": {"ζ = 0": [0, 0, 0, 90, 93, 111, 115, 123, 129, 132, 153, 155, 161, 192, 200, 241, 251, 264, 278, 285, 306, 311, 333, 337, 349, 352, 357, 377, 387, 394, 420, 422, 428, 441, 478, 492, 501, 549, 567, 596, 603, 713], "ζ = 1/4*": [43, 49, 73, 90, 100, 109, 111, 118, 131, 136, 148, 155, 165, 190, 200, 231, 236, 267, 279, 287, 306, 320, 338, 346, 355, 359, 373, 376, 392, 403, 417, 421, 433, 442, 478, 489, 502, 549, 552, 575, 625, 697], "ζ = 1/2": [77, 81, 82, 85, 94, 118, 124, 129, 133, 138, 143, 157, 160, 180, 205, 217, 231, 268, 276, 291, 303, 332, 346, 354, 361, 365, 367, 399, 400, 411, 412, 420, 434, 438, 474, 486, 519, 528, 549, 564, 639, 685]}, "(0, ζ, 0)": {"ζ = 0": [0, 0, 0, 90, 103, 105, 115, 123, 129, 141, 153, 154, 156, 192, 194, 244, 254, 271, 279, 285, 297, 310, 334, 343, 350, 351, 362, 370, 387, 415, 420, 423, 436, 466, 478, 497, 514, 519, 566, 596, 602, 713], "ζ = 1/4": [72, 80, 95, 101, 126, 132, 136, 141, 154, 158, 168, 173, 184, 206, 223, 235, 255, 270, 288, 294, 296, 315, 337, 341, 347, 350, 365, 373, 388, 413, 436, 440, 451, 476, 478, 491, 536, 541, 544, 591, 602, 679], "ζ = 1/2": [98, 100, 115, 119, 120, 124, 130, 143, 176, 178, 186, 186, 220, 222, 226, 229, 279, 280, 298, 305, 309, 317, 333, 340, 350, 350, 392, 399, 401, 407, 445, 448, 462, 462, 486, 487, 517, 525, 564, 570, 624, 631]}, "(0, 0, ζ)": {"ζ = 0": [0, 0, 0, 90, 93, 105, 115, 123, 129, 131, 153, 155, 157, 194, 212, 241, 244, 254, 272, 280, 286, 310, 333, 337, 344, 350, 355, 364, 377, 387, 420, 422, 426, 450, 478, 496, 506, 547, 572, 602, 695, 713], "ζ = 1/4*": [32, 36, 64, 82, 86, 108, 115, 123, 126, 133, 144, 154, 170, 182, 201, 242, 244, 257, 271, 282, 287, 312, 332, 336, 342, 351, 356, 366, 372, 394, 420, 421, 426, 448, 478, 496, 507, 550, 571, 603, 698, 718], "ζ = 1/2": [56, 65, 67, 68, 103, 109, 115, 123, 125, 134, 144, 153, 158, 172, 196, 242, 245, 257, 271, 283, 289, 315, 329, 337, 340, 351, 356, 367, 369, 399, 418, 421, 426, 447, 479, 496, 507, 555, 569, 603, 701, 722]}}, "density_of_states": {"bin_width_cm-1": 40, "percent_of_modes": [0, 3, 9, 11, 9, 6, 7, 7, 8, 8, 9, 7, 4, 5, 3, 3, 1, 1], "percent_imaginary": "<0.1"}, "mean_frequency_cm-1": null, "zero_point_energy_meV_per_atom": null, "vibrational_entropy_J_per_K_mol_atoms": null, "isochoric_heat_capacity_J_per_K_mol_atoms": null}, "structure": {"cell": {"a": 5.82, "b": 3.249, "c": 8.389, "beta": 100.3}, "sites": [["Lu", "1a", 0, 0, 0], ["Lu", "1b", 0.4623, 0.5, 0.8685], ["Fe", "1a", 0.123, 0, 0.5658], ["Fe", "1a", 0.6607, 0, 0.5723], ["Fe", "1b", 0.3322, 0.5, 0.3062], ["Fe", "1b", 0.7997, 0.5, 0.293], ["O", "1a", 0.0861, 0, 0.313], ["O", "1a", 0.2049, 0, 0.8014], ["O", "1a", 0.5611, 0, 0.3299], ["O", "1a", 0.6895, 0, 0.7999], ["O", "1b", 0.2609, 0.5, 0.0732], ["O", "1b", 0.3939, 0.5, 0.5581], ["O", "1b", 0.7742, 0.5, 0.0631], ["O", "1b", 0.8711, 0.5, 0.539]], "relaxed_in": "r²SCAN+U (U = 2.5 eV on Fe)", "starting_structure": "a calculated one from the Open Quantum Materials Database"}, "ground_state": {"method": "r²SCAN+U", "program": "our DFT code", "energy_above_hull_meV_per_atom": 27, "magnetic_order": "antiferromagnetic"}, "notes_on_the_results": {"notes": ["There are imaginary modes at 2 of the 12 wavevectors that were calculated. The lowest calculated mode is 31i cm⁻¹ at q = (1/2, 1/2, 0). It has 67% of its kinetic energy on Fe and 31% on O. O moves furthest. So the crystal would distort at 0 K, unless zero-point motion prevents it. Heat can make such a structure stable, which harmonic phonons can't show.", "The optical frequencies at Γ are without the shift of the longitudinal modes, which takes none above the highest.", "The sums over the modes don't count as values, since they need every mode to be real. With every imaginary mode taken as a real one of the same size, the sums over the zone give a mean frequency of 315 cm⁻¹, a zero-point energy of 58.6 meV per atom, and at 298 K an entropy of 21.2 and a heat capacity of 20.1 J/(K·mol of atoms).", "The forces are those of its calculated antiferromagnetic order at 0 K.", "The remaining notes are on the crystal's structure and ground state.", "Another structure of this formula, one from the Materials Project in space group P-1, lies 7 meV per atom below the crystal.", "The lowest calculated mixture of competing phases rests on the fitted energy of Fe, with which that metal's compounds are usually off by 0.1 eV for each of its atoms, and seldom by over 0.3. Alloys and other metal-rich compounds of Fe are left out in r²SCAN+U, and one of them might lower the mixture.", "In its magnetic order, a distortion shifts atoms by up to 0.02 Å, which is averaged out in the structure that is given."]}, "run_times": {"this_property": ["Our DFT code, r²SCAN+U single point, 547 runs (spin-polarised): from 31 s (28 atoms, 96 k-points) to 7.2 min (56 atoms, 48 k-points) on 16 vCPUs, summing to 19 h.", "Our DFT code, PBEsol+U single point, 3 runs (28 atoms, spin-polarised): from 17 s (32 k-points) to 3.5 min (192 k-points) on 16 vCPUs (Intel Xeon), summing to 4.4 min.", "Our DFT code, PBEsol+U search for the lowest filling of the orbitals (28 atoms, 12 k-points, spin-polarised, light settings): 7.4 min on 4 vCPUs (Intel Xeon).", "Our DFT code, PBEsol+U relaxation, 2 runs (28 atoms, spin-polarised): 1.8 min (126 k-points, 2 steps) and 2.0 min (60 k-points, 10 steps) on 16 vCPUs (Intel Xeon).", "Our DFT code, PBEsol+U single point with band energies, 2 runs (28 atoms, 126 k-points, spin-polarised): 1.7 min (bands at 29 k-points) and 3.8 min (bands at 216 k-points) on 16 vCPUs (Intel Xeon).", "Our DFT code, PBEsol+U DFPT permittivity and Born charges with their ground state (28 atoms, 72 k-points, further k-points of its own for the field's response, spin-polarised): 6.5 min on 16 vCPUs (Intel Xeon).", "phonopy, phonon spectrum and thermal properties from given force constants (14 atoms): 23 s on 4 vCPUs (Intel Xeon).", "phonopy, phonon density of states from given force constants (14 atoms): 11 s on 4 vCPUs (Intel Xeon).", "phonopy, phonon dispersion from given force constants (14 atoms): 3 s on 4 vCPUs (Intel Xeon).", "Together these used 316 vCPU-hours."]}}